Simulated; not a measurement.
{"formula": "SiP", "space_group": "Cmc2_1", "property": "an insulator's quasiparticle gap, as photoemission measures it", "method": {"name": "G₀W₀, starting from the crystal as relaxed in r²SCAN+rVV10", "program": "dft", "settings": {"start": "r²SCAN"}, "as_run": ["G₀W₀ from r²SCAN, by the DFT code, on the structure that r²SCAN+rVV10 relaxed in the DFT code, with the screening's full dependence on frequency and without spin–orbit coupling or phonons."], "by_quantity": ["band gap, least direct gap: G₀W₀ from r²SCAN"], "in_general": "One step of many-body perturbation theory corrects a starting functional's band edges for screened exchange and correlation. Excitons, phonons and spin–orbit coupling, which usually lower absorption edges, are left out. Started from r²SCAN it averaged 0.1 eV above 24 simple solids' measured gaps, and started from HSE06 0.3, scattering by 0.2. From r²SCAN, shallow filled d levels left gaps too narrow, by 1.4 eV in CuCl and 0.5 in ZnO, probably partly because our basis is incomplete. The DFT code calculates the quasiparticle levels. Our own scripts extrapolate them in plane waves and k-points, interpolate the corrections onto the crystal's denser bands, and for heavy atoms may estimate spin–orbit coupling from its effect in r²SCAN."}, "notes": ["G₀W₀ from r²SCAN, by the DFT code, on the structure that r²SCAN+rVV10 relaxed in the DFT code, with the screening's full dependence on frequency and without spin–orbit coupling or phonons."], "caution": "Some of these results are doubtful; see the notes after them.", "structure": {"cell": {"a": 3.518, "b": 20.508, "c": 13.827}, "sites": [["Si", "4a", 0, 0.0599, 0], ["Si", "4a", 0, 0.1707, 0.0416], ["Si", "4a", 0, 0.2021, 0.6129], ["Si", "4a", 0, 0.205, 0.4438], ["Si", "4a", 0, 0.4326, 0.9288], ["Si", "4a", 0, 0.4356, 0.0981], ["P", "4a", 0, 0.0004, 0.6401], ["P", "4a", 0, 0.1138, 0.3521], ["P", "4a", 0, 0.2311, 0.9018], ["P", "4a", 0, 0.3106, 0.6423], ["P", "4a", 0, 0.3444, 0.1897], ["P", "4a", 0, 0.4589, 0.3993]], "relaxed_in": "r²SCAN+rVV10", "starting_structure": "a measured one from the Crystallography Open Database"}, "values": {"band_gap_by_G₀W₀_from_r²SCAN_in_eV": 2.09, "least_direct_gap_by_G₀W₀_from_r²SCAN_in_eV": 2.24, "excess_of_the_least_direct_gap_over_the_band_gap_by_G₀W₀_from_r²SCAN_in_eV": 0.15}, "notes_on_the_results": {"notes": ["Band gap by G₀W₀: 2.09 eV, indirect, from Γ to a point near k = (0.36, 0.93, 0). The least direct gap is 2.24 eV, at Γ. Here k is in the reciprocal axes of the conventional cell.", "In r²SCAN without rVV10, G₀W₀'s two edge states lie 1.46 eV apart. With bare exact exchange in place of r²SCAN's exchange and correlation they would lie 6.6 eV apart, so screening takes back 4.6 eV. The quasiparticles' weights Z are 0.77 at the top and 0.79 at the bottom.", "Convergence: 20 k-points, with the screening and the empty bands cut off at 100 eV, give an unconverged 1.99 eV. Extrapolating the mesh, from 10 and 20 points, changes that by −0.01 eV. Extrapolating the basis, by runs with harder PAW files and cutoffs of up to 260 eV on a coarser mesh, and by a remainder that is fitted to higher cutoffs in small cells, changes it by +0.11 eV. An edge lies between the mesh's points, where the correction is interpolated. The numerical error is about ±0.06 eV, mostly from the basis."], "on_the_method": {"caveats": ["An edge lies between the mesh's points, where the correction is interpolated. The numerical error is about ±0.06 eV, mostly from the basis."], "uncertainty_of_the_calculation": {"band gap": "0.06 eV"}}}, "run_times": {"this_calculation": ["G₀W₀@r²SCAN quasiparticle energies with their ground state, 3 runs (24 atoms): from 6.8 min (10 k-points, 1,186 bands, 100 eV screening cutoff) to 20 min (20 k-points, 1,186 bands, 100 eV screening cutoff) on 16 vCPUs (AMD EPYC), summing to 37 min.", "G₀W₀@r²SCAN quasiparticle energies with their ground state, 2 runs (24 atoms, 3 k-points): 3.2 min (1,186 bands, 100 eV screening cutoff) and 12 min (1,272 bands, 105 eV screening cutoff) on 4 vCPUs (AMD EPYC).", "G₀W₀@r²SCAN quasiparticle energies with their ground state (24 atoms, 3 k-points, 4,802 bands, 260 eV screening cutoff): 16 min on 60 vCPUs (AMD EPYC).", "r²SCAN+rVV10 single point with band energies (24 atoms, 20 k-points, bands at 7 k-points): 22 s on 4 vCPUs (AMD EPYC).", "Together these used 27 vCPU-hours."]}}